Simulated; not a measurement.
{"formula": "Cr2CAs", "space_group": "P6_3/mmc", "property": "Bader charges", "method": {"name": "r²SCAN, with Bader's analysis of the density", "program": "our DFT code", "known_error": "In our tests on over 100 crystals, our DFT code's and VASP's mean charges of an element differed by 0.01 e in the median, and by about 0.3 e at most, in perchlorates, where our DFT code's match a calculation with all the electrons."}, "notes": ["A Bader charge is not an oxidation state: in a salt it's usually smaller, and in an alloy it also counts how the atoms share the space.", "Our own script averages the atoms' charges, and gives any maximum of the density on a bond between two like atoms of a non-metal or metalloid to those atoms.", "Electrons between the atoms, as in an electride, count as an atom's unless the density has a maximum there.", "The remaining notes are on the crystal's structure and ground state.", "r²SCAN puts the magnetic metals Cr, Fe and Co too low in energy beside many of their compounds, so one that has been made can seem unstable, most of all where that element is among its competing phases.", "r²SCAN can give a metal moments that are too large, or that the real one lacks, and can choose the wrong order."], "structure": {"cell": {"a": 3.138, "c": 11.201}, "sites": [["Cr", "4f", "1/3", "2/3", 0.589], ["C", "2a", 0, 0, 0], ["As", "2c", "1/3", "2/3", 0.25]], "relaxed_in": "r²SCAN", "starting_structure": "a calculated one from the Open Quantum Materials Database"}, "values": {"mean_charges_e": {"Cr": 1.17, "C": -1.56, "As": -0.79}, "mean_basin_volumes_Å3": {"Cr": 9.0, "C": 10.9, "As": 18.9}}, "ground_state": {"method": "r²SCAN", "program": "our DFT code", "energy_above_hull_meV_per_atom": 71, "magnetic_order": "antiferromagnetic"}, "run_times": {"this_property": ["Our DFT code, r²SCAN single point with Bader charges (8 atoms, 1,280 k-points, spin-polarised): 2.0 min on 4 vCPUs (Intel Xeon)."]}}